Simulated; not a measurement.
{"formula": "Rb2HfBr4Cl2", "space_group": "C2/m", "property": "Bader charges", "method": {"name": "r²SCAN+rVV10, with Bader's analysis of the density", "program": "our DFT code", "known_error": "In our tests on over 100 crystals, our DFT code's and VASP's mean charges of an element differed by 0.01 e in the median, and by about 0.3 e at most, in perchlorates, where our DFT code's match a calculation with all the electrons."}, "notes": ["A Bader charge is not an oxidation state: in a salt it's usually smaller, and in an alloy it also counts how the atoms share the space.", "Our own script averages the atoms' charges, and gives any maximum of the density on a bond between two like atoms of a non-metal or metalloid to those atoms.", "The values leave out spin–orbit coupling.", "The remaining notes are on the crystal's structure and ground state.", "The gap of a halide in r²SCAN+rVV10 is typically 25 to 35% too narrow, by our tests."], "structure": {"cell": {"a": 12.588, "b": 7.437, "c": 7.541, "beta": 127.01}, "sites": [["Rb", "4i", 0.2486, 0, 0.7651], ["Hf", "2a", 0, 0, 0], ["Br", "8j", 0.0187, 0.2479, 0.2636], ["Cl", "4i", 0.2409, 0, 0.2076]], "relaxed_in": "r²SCAN+rVV10", "starting_structure": "a calculated one from the Alexandria database"}, "values": {"mean_charges_e": {"Rb": 0.87, "Hf": 2.38, "Br": -0.68, "Cl": -0.71}, "mean_basin_volumes_Å3": {"Rb": 28.4, "Hf": 12.0, "Br": 37.3, "Cl": 31.9}}, "ground_state": {"method": "r²SCAN+rVV10", "program": "our DFT code", "energy_above_hull_meV_per_atom": 1, "magnetic_order": "none"}, "run_times": {"this_property": ["Our DFT code, r²SCAN+rVV10 single point with Bader charges (9 atoms, 5×5×5 k-mesh): 16 s on 4 vCPUs (AMD EPYC)."]}}